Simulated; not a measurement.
{"formula": "CrPaSiO6", "space_group": "P-31c", "property": "effective masses", "method": {"name": "r²SCAN+U without spin–orbit coupling or phonons, as the bare bands' conductivity masses, averaged over each edge's carriers at 300 K", "program": "The DFT code and BoltzTraP2 26.3.1"}, "notes": ["A carrier's mass is the harmonic mean over directions.", "The distance to the next band is the least at one k-point, among the states within 0.1 eV of the edge.", "The moments are held in their order, which a real crystal may have lost at 300 K. Another order, even of nearly the same energy, can halve or double a heavy mass.", "These masses can depend strongly on the U, and with the same U two codes differed by a quarter in one of our tests. Real carriers in such a crystal may hop as small polarons, which are left out.", "In reality an actinide's 5f bands are much changed by spin–orbit coupling and by correlation, which are left out, so the figures for any edge that is made of them are only a rough guide.", "Coordinates of k are in the reciprocal axes of the conventional cell.", "The remaining notes are on the crystal's structure and ground state.", "Few compounds of Pa have been made, so a missing competing phase is likelier than usual.", "In our tests on oxides, the gap in r²SCAN with a U missed measured ones by 0.5 eV on average, and was about as often too wide as too narrow.", "r²SCAN+U can choose the wrong magnetic order, or give one to a crystal that really has none."], "caution": "Some of these results are doubtful; see the notes after them.", "values": {"electron_mass_mₑ": 4.5, "electron_masses_by_direction_mₑ": {"in the ab plane": 4.5, "along c": 4.5}, "electron_density_of_states_mass_mₑ": 7.3, "effective_density_of_conduction_states_at_300_K_per_cm3": 4.9e+20, "conduction_bottom_at": "M", "distance_to_the_next_conduction_band_of_its_spin_eV": 0.03, "hole_mass_mₑ": 3.7, "hole_masses_by_direction_mₑ": {"in the ab plane": 4.2, "along c": 3.0}, "hole_density_of_states_mass_mₑ": 5.8, "effective_density_of_valence_states_at_300_K_per_cm3": 3.5e+20, "valence_top_at": "near k = (0.65, −0.31, 0.34)", "distance_to_the_next_valence_band_of_its_spin_eV": 0.19}, "structure": {"cell": {"a": 5.149, "c": 8.323}, "sites": [["Cr", "2b", 0, 0, 0], ["Pa", "2c", "1/3", "2/3", 0.25], ["Si", "2d", "2/3", "1/3", 0.25], ["O", "12i", 0.0553, 0.365, 0.6285]], "relaxed_in": "r²SCAN+U (U = 1 eV on Cr)", "starting_structure": "a calculated one from the Alexandria database"}, "ground_state": {"method": "r²SCAN+U", "program": "dft", "energy_above_hull_meV_per_atom": 321, "magnetic_order": "antiferromagnetic"}, "notes_on_the_results": {"notes": ["HSE06 puts the valence top at Γ, so the holes' masses may differ from these."], "on_the_method": {"known_error": "We have no test on magnets or on bands as narrow as its electrons' and holes', whose masses depend strongly on the functional and the U, and whose real carriers often hop as small polarons."}}, "run_times": {"this_property": ["r²SCAN+U single point with band energies, 6 runs (18 atoms, 245 k-points, spin-polarised): from 11 s (bands at 56 k-points) to 68 s (bands at 320 k-points) on 16 vCPUs, summing to 3.1 min.", "BoltzTraP2, band interpolation and Boltzmann transport (18 atoms, 14 bands, 328 irreducible k-points): 12 s on 4 vCPUs (Intel Xeon).", "Together these used 50 vCPU-minutes."]}}